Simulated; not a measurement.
{"formula": "NaCaP3O9", "space_group": "P-1", "property": "infrared spectrum", "method": {"name": "r²SCAN, from the harmonic vibrations at Γ and the Born charges", "program": "dft", "known_error": "In our tests of r²SCAN on 200 measured infrared and Raman lines of 41 crystals, half of the frequencies were within 1.6% and nine in ten within 7%, soft ones worst, but no intensity was compared with a measurement."}, "notes": ["By symmetry, the optical modes are 42Ag, seen in Raman spectra alone; and 39Au, seen in infrared spectra alone.", "Only a few kinds of bond are examined in naming a mode's motion, so it may also stretch others.", "The lines are at their harmonic, transverse frequencies. Stability away from Γ wasn't calculated. Intensities are areas, averaged over directions and for a mole of the formula as it's written. A relative one has the largest as 100, and is null where symmetry forbids the line. Only the main shares of the kinetic energy are given.", "The remaining notes are on the crystal's structure and ground state.", "The gap in r²SCAN is typically 20 to 30% too narrow, by our tests."], "caution": "Some of these results are doubtful; see the notes after them.", "values": {"infrared_active_lines": 39, "strongest_line_cm-1": 886, "its_intensity_km_per_mol": 1542, "total_intensity_km_per_mol": 9138, "highest_polar_longitudinal_frequency_cm-1": 1332, "lines": [{"frequency_cm-1": 85, "symmetry": "Ag", "relative_intensity": null, "raman_active": true, "kinetic_energy": "O 64%, P 29%"}, {"frequency_cm-1": 94, "symmetry": "Ag", "relative_intensity": null, "raman_active": true, "kinetic_energy": "O 66%, P 30%"}, {"frequency_cm-1": 96, "symmetry": "Au", "relative_intensity": 0, "raman_active": false, "kinetic_energy": "O 91%"}, {"frequency_cm-1": 114, "symmetry": "Ag", "relative_intensity": null, "raman_active": true, "kinetic_energy": "O 56%, Ca 20%, P 17%"}, {"frequency_cm-1": 116, "symmetry": "Ag", "relative_intensity": null, "raman_active": true, "kinetic_energy": "O 68%, P 16%"}, {"frequency_cm-1": 117, "symmetry": "Au", "relative_intensity": 0, "raman_active": false, "kinetic_energy": "Na 54%, O 28%"}, {"frequency_cm-1": 130, "symmetry": "Ag", "relative_intensity": null, "raman_active": true, "kinetic_energy": "O 48%, P 31%, Na 17%"}, {"frequency_cm-1": 138, "symmetry": "Ag", "relative_intensity": null, "raman_active": true, "kinetic_energy": "O 44%, Ca 22%, Na 22%"}, {"frequency_cm-1": 142, "symmetry": "Au", "relative_intensity": 2, "raman_active": false, "kinetic_energy": "O 73%, P 15%"}, {"frequency_cm-1": 147, "symmetry": "Ag", "relative_intensity": null, "raman_active": true, "kinetic_energy": "O 55%, P 17%, Na 16%"}, {"frequency_cm-1": 149, "symmetry": "Au", "relative_intensity": 3, "raman_active": false, "kinetic_energy": "O 53%, Na 35%"}, {"frequency_cm-1": 161, "symmetry": "Ag", "relative_intensity": null, "raman_active": true, "kinetic_energy": "Na 63%, O 26%"}, {"frequency_cm-1": 172, "symmetry": "Au", "relative_intensity": 0, "raman_active": false, "kinetic_energy": "Na 44%, O 27%, Ca 23%"}, {"frequency_cm-1": 176, "symmetry": "Ag", "relative_intensity": null, "raman_active": true, "kinetic_energy": "Ca 35%, O 33%, Na 24%"}, {"frequency_cm-1": 182, "symmetry": "Au", "relative_intensity": 4, "raman_active": false, "kinetic_energy": "O 50%, Ca 31%"}, {"frequency_cm-1": 182, "symmetry": "Ag", "relative_intensity": null, "raman_active": true, "kinetic_energy": "O 76%"}, {"frequency_cm-1": 191, "symmetry": "Au", "relative_intensity": 1, "raman_active": false, "kinetic_energy": "O 78%"}, {"frequency_cm-1": 192, "symmetry": "Ag", "relative_intensity": null, "raman_active": true, "kinetic_energy": "O 41%, Ca 29%, Na 22%"}, {"frequency_cm-1": 199, "symmetry": "Au", "relative_intensity": 9, "raman_active": false, "kinetic_energy": "O 43%, Ca 28%"}, {"frequency_cm-1": 202, "symmetry": "Ag", "relative_intensity": null, "raman_active": true, "kinetic_energy": "O 61%, Ca 18%"}, {"frequency_cm-1": 204, "symmetry": "Au", "relative_intensity": 3, "raman_active": false, "kinetic_energy": "O 63%, Ca 18%, P 16%"}, {"frequency_cm-1": 213, "symmetry": "Ag", "relative_intensity": null, "raman_active": true, "kinetic_energy": "O 62%, Ca 24%"}, {"frequency_cm-1": 216, "symmetry": "Au", "relative_intensity": 12, "raman_active": false, "kinetic_energy": "O 41%, Ca 40%"}, {"frequency_cm-1": 226, "symmetry": "Ag", "relative_intensity": null, "raman_active": true, "kinetic_energy": "O 57%, Ca 19%"}, {"frequency_cm-1": 228, "symmetry": "Au", "relative_intensity": 6, "raman_active": false, "kinetic_energy": "O 78%"}, {"frequency_cm-1": 241, "symmetry": "Au", "relative_intensity": 15, "raman_active": false, "kinetic_energy": "Ca 35%, O 34%, Na 23%"}, {"frequency_cm-1": 243, "symmetry": "Ag", "relative_intensity": null, "raman_active": true, "kinetic_energy": "Ca 50%, O 38%"}, {"frequency_cm-1": 248, "symmetry": "Au", "relative_intensity": 3, "raman_active": false, "kinetic_energy": "O 48%, Ca 22%, P 17%"}, {"frequency_cm-1": 256, "symmetry": "Ag", "relative_intensity": null, "raman_active": true, "kinetic_energy": "O 42%, Na 29%, Ca 20%"}, {"frequency_cm-1": 280, "symmetry": "Ag", "relative_intensity": null, "raman_active": true, "kinetic_energy": "O 50%, Na 29%"}, {"frequency_cm-1": 286, "symmetry": "Au", "relative_intensity": 1, "raman_active": false, "kinetic_energy": "O 40%, Na 36%"}, {"frequency_cm-1": 305, "symmetry": "Au", "relative_intensity": 1, "raman_active": false, "kinetic_energy": "O 92%"}, {"frequency_cm-1": 305, "symmetry": "Ag", "relative_intensity": null, "raman_active": true, "kinetic_energy": "O 95%"}, {"frequency_cm-1": 319, "symmetry": "Au", "relative_intensity": 0, "raman_active": false, "kinetic_energy": "O 83%"}, {"frequency_cm-1": 321, "symmetry": "Ag", "relative_intensity": null, "raman_active": true, "kinetic_energy": "O 85%"}, {"frequency_cm-1": 337, "symmetry": "Ag", "relative_intensity": null, "raman_active": true, "kinetic_energy": "O 92%"}, {"frequency_cm-1": 345, "symmetry": "Au", "relative_intensity": 1, "raman_active": false, "kinetic_energy": "O 92%"}, {"frequency_cm-1": 379, "symmetry": "Au", "relative_intensity": 1, "raman_active": false, "kinetic_energy": "O 82%, P 17%"}, {"frequency_cm-1": 383, "symmetry": "Ag", "relative_intensity": null, "raman_active": true, "kinetic_energy": "O 83%"}, {"frequency_cm-1": 394, "symmetry": "Ag", "relative_intensity": null, "raman_active": true, "kinetic_energy": "O 76%, P 22%"}, {"frequency_cm-1": 396, "symmetry": "Au", "relative_intensity": 3, "raman_active": false, "kinetic_energy": "O 79%, P 20%"}, {"frequency_cm-1": 429, "symmetry": "Ag", "relative_intensity": null, "raman_active": true, "kinetic_energy": "O 83%, P 16%"}, {"frequency_cm-1": 436, "symmetry": "Au", "relative_intensity": 1, "raman_active": false, "kinetic_energy": "O 87%"}, {"frequency_cm-1": 450, "symmetry": "Au", "relative_intensity": 21, "raman_active": false, "kinetic_energy": "O 76%, P 23%"}, {"frequency_cm-1": 457, "symmetry": "Ag", "relative_intensity": null, "raman_active": true, "kinetic_energy": "O 80%, P 20%"}, {"frequency_cm-1": 467, "symmetry": "Au", "relative_intensity": 66, "raman_active": false, "kinetic_energy": "O 63%, P 36%"}, {"frequency_cm-1": 476, "symmetry": "Ag", "relative_intensity": null, "raman_active": true, "kinetic_energy": "O 66%, P 34%"}, {"frequency_cm-1": 497, "symmetry": "Ag", "relative_intensity": null, "raman_active": true, "kinetic_energy": "O 71%, P 28%"}, {"frequency_cm-1": 504, "symmetry": "Au", "relative_intensity": 9, "raman_active": false, "kinetic_energy": "O 74%, P 26%"}, {"frequency_cm-1": 522, "symmetry": "Au", "relative_intensity": 7, "raman_active": false, "kinetic_energy": "O 74%, P 24%"}, {"frequency_cm-1": 532, "symmetry": "Ag", "relative_intensity": null, "raman_active": true, "kinetic_energy": "O 65%, P 34%"}, {"frequency_cm-1": 540, "symmetry": "Au", "relative_intensity": 0, "raman_active": false, "kinetic_energy": "O 72%, P 27%"}, {"frequency_cm-1": 541, "symmetry": "Ag", "relative_intensity": null, "raman_active": true, "kinetic_energy": "O 81%, P 18%"}, {"frequency_cm-1": 552, "symmetry": "Au", "relative_intensity": 2, "raman_active": false, "kinetic_energy": "O 80%, P 19%"}, {"frequency_cm-1": 557, "symmetry": "Ag", "relative_intensity": null, "raman_active": true, "kinetic_energy": "O 81%, P 18%"}, {"frequency_cm-1": 570, "symmetry": "Au", "relative_intensity": 6, "raman_active": false, "kinetic_energy": "O 76%, P 24%"}, {"frequency_cm-1": 576, "symmetry": "Ag", "relative_intensity": null, "raman_active": true, "kinetic_energy": "O 75%, P 23%"}, {"frequency_cm-1": 692, "symmetry": "Au", "relative_intensity": 10, "raman_active": false, "kinetic_energy": "O 61%, P 39%"}, {"frequency_cm-1": 712, "symmetry": "Ag", "relative_intensity": null, "raman_active": true, "kinetic_energy": "O 64%, P 36%"}, {"frequency_cm-1": 737, "symmetry": "Ag", "relative_intensity": null, "raman_active": true, "kinetic_energy": "P 69%, O 31%"}, {"frequency_cm-1": 739, "symmetry": "Au", "relative_intensity": 10, "raman_active": false, "kinetic_energy": "P 71%, O 29%"}, {"frequency_cm-1": 773, "symmetry": "Au", "relative_intensity": 5, "raman_active": false, "kinetic_energy": "P 51%, O 49%", "motion": "stretches P–O"}, {"frequency_cm-1": 775, "symmetry": "Ag", "relative_intensity": null, "raman_active": true, "kinetic_energy": "P 54%, O 46%", "motion": "stretches P–O"}, {"frequency_cm-1": 886, "symmetry": "Ag", "relative_intensity": null, "raman_active": true, "kinetic_energy": "O 85%, P 15%", "motion": "stretches P–O"}, {"frequency_cm-1": 886, "symmetry": "Au", "relative_intensity": 100, "raman_active": false, "kinetic_energy": "O 84%, P 16%", "motion": "stretches P–O"}, {"frequency_cm-1": 1024, "symmetry": "Au", "relative_intensity": 82, "raman_active": false, "kinetic_energy": "O 79%, P 21%", "motion": "stretches P–O"}, {"frequency_cm-1": 1033, "symmetry": "Ag", "relative_intensity": null, "raman_active": true, "kinetic_energy": "O 81%, P 19%", "motion": "stretches P–O"}, {"frequency_cm-1": 1069, "symmetry": "Ag", "relative_intensity": null, "raman_active": true, "kinetic_energy": "O 72%, P 28%", "motion": "stretches P–O"}, {"frequency_cm-1": 1077, "symmetry": "Au", "relative_intensity": 24, "raman_active": false, "kinetic_energy": "O 77%, P 22%", "motion": "stretches P–O"}, {"frequency_cm-1": 1090, "symmetry": "Ag", "relative_intensity": null, "raman_active": true, "kinetic_energy": "O 79%, P 21%", "motion": "stretches P–O"}, {"frequency_cm-1": 1091, "symmetry": "Au", "relative_intensity": 7, "raman_active": false, "kinetic_energy": "O 81%, P 19%", "motion": "stretches P–O"}, {"frequency_cm-1": 1108, "symmetry": "Ag", "relative_intensity": null, "raman_active": true, "kinetic_energy": "O 86%", "motion": "stretches P–O"}, {"frequency_cm-1": 1109, "symmetry": "Au", "relative_intensity": 19, "raman_active": false, "kinetic_energy": "O 81%, P 19%", "motion": "stretches P–O"}, {"frequency_cm-1": 1145, "symmetry": "Au", "relative_intensity": 32, "raman_active": false, "kinetic_energy": "O 69%, P 31%", "motion": "stretches P–O"}, {"frequency_cm-1": 1176, "symmetry": "Ag", "relative_intensity": null, "raman_active": true, "kinetic_energy": "O 67%, P 32%", "motion": "stretches P–O"}, {"frequency_cm-1": 1209, "symmetry": "Au", "relative_intensity": 31, "raman_active": false, "kinetic_energy": "O 59%, P 41%", "motion": "stretches P–O"}, {"frequency_cm-1": 1223, "symmetry": "Ag", "relative_intensity": null, "raman_active": true, "kinetic_energy": "O 59%, P 41%", "motion": "stretches P–O"}, {"frequency_cm-1": 1256, "symmetry": "Ag", "relative_intensity": null, "raman_active": true, "kinetic_energy": "O 55%, P 45%", "motion": "stretches P–O"}, {"frequency_cm-1": 1258, "symmetry": "Au", "relative_intensity": 65, "raman_active": false, "kinetic_energy": "O 54%, P 46%", "motion": "stretches P–O"}, {"frequency_cm-1": 1263, "symmetry": "Ag", "relative_intensity": null, "raman_active": true, "kinetic_energy": "O 55%, P 45%", "motion": "stretches P–O"}, {"frequency_cm-1": 1291, "symmetry": "Au", "relative_intensity": 28, "raman_active": false, "kinetic_energy": "O 55%, P 45%", "motion": "stretches P–O"}]}, "structure": {"cell": {"a": 6.734, "b": 6.943, "c": 7.633, "alpha": 83.57, "beta": 81.29, "gamma": 82.87}, "sites": [["Na", "2i", 0.0353, 0.1257, 0.1595], ["Ca", "2i", 0.4869, 0.7741, 0.863], ["P", "2i", 0.1157, 0.6147, 0.2198], ["P", "2i", 0.3106, 0.8351, 0.4477], ["P", "2i", 0.3329, 0.298, 0.7762], ["O", "2i", 0.1222, 0.3646, 0.7111], ["O", "2i", 0.1598, 0.7677, 0.0689], ["O", "2i", 0.1805, 0.4061, 0.1968], ["O", "2i", 0.191, 0.669, 0.3958], ["O", "2i", 0.2622, 0.8432, 0.6436], ["O", "2i", 0.2855, 0.0154, 0.3247], ["O", "2i", 0.328, 0.1167, 0.9043], ["O", "2i", 0.4191, 0.4573, 0.8448], ["O", "2i", 0.4569, 0.2563, 0.5859]], "relaxed_in": "r²SCAN", "starting_structure": "a calculated one from the Materials Project"}, "ground_state": {"method": "r²SCAN", "program": "dft", "energy_above_hull_meV_per_atom": 0, "magnetic_order": "none"}, "notes_on_the_results": {"notes": ["The second strongest line, at 1024 cm⁻¹, is 82% as strong as the strongest, so a small error could make them change places.", "The Born charges, as means over directions and each element's atoms, are 1.14 for Na, 2.52 for Ca, 3.49 for P and −1.57 for O. A line's dipole needn't follow from the mean Born charges, since their principal values run from 2.94 to 4.34 for P and from −3.75 to −0.81 for O."]}, "run_times": {"this_property": ["r²SCAN DFPT Γ-point phonons, permittivity and Born charges with their ground state (28 atoms, 36 k-points, further k-points of its own for the field's response): 62 s on 16 vCPUs (AMD EPYC)."]}}